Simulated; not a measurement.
{"formula": "YAl2Ge2", "space_group": "P-3m1", "property": "optical response and colour of a metal", "method": {"name": "r²SCAN", "program": "dft", "known_error": "In our tests on 21 metals, its reflectance near 633 nm missed the measured one by 4 percentage points in the median, but by 19 to 28 in copper, TiN and AuAl₂, and in an earlier test by 38 in VN."}, "notes": ["The spectrum is that of independent particles, without local fields or spin–orbit coupling. The free electrons' damping isn't calculated, but taken as 0.1 eV. The transitions between bands are smeared by 0.1 eV, and their lifetimes, which would smooth peaks and dips, are left out.", "A reflectance is a flat surface's at normal incidence, and the colour is that of its mirror reflection in daylight. They and ε are means over polarisations. The film is free-standing and has that mean ε, and the sunlight is AM1.5G. The sphere is far smaller than the wavelength, and a value for a range is a mean over photon energy.", "The lowest plasmon is taken as the first energy at which ε₁ rises through zero with an ε₂ under 2, or under 5 if that zero is sharp. The strongest peak of energy loss can lie far higher. Over 8 eV ε₁ often grazes zero, so the plasmon can be many eV wide, and another zero could have counted. Its energy hasn't been tested against measurement."], "structure": {"cell": {"a": 4.228, "c": 6.673}, "sites": [["Y", "1a", 0, 0, 0], ["Al", "2d", "1/3", "2/3", 0.3571], ["Ge", "2d", "1/3", "2/3", 0.7397]], "relaxed_in": "r²SCAN", "starting_structure": "a measured one from the Crystallography Open Database"}, "values": {"unscreened_plasma_energy_of_free_electrons_eV": 4.78, "least_unscreened_plasma_energy_over_polarisations_eV": 1.83, "polarisation_of_plasmon_and_onset": "across c", "lowest_plasmon_eV": 15.39, "interband_onset_eV": 0.33, "reflectance_percent": {"450 nm": 46, "550 nm": 44, "633 nm": 43, "650 nm": 43}, "permittivity_at_633_nm": {"ε1": 7.9, "ε2": 14}, "interband_ε2": {"0.5 eV": 8.9, "0.75 eV": 17, "1 eV": 22, "1.25 eV": 13, "1.5 eV": 12, "2 eV": 13, "3 eV": 18, "5 eV": 12}, "colour_CIELAB": {"L*": 72, "a*": -1, "b*": -2, "C*": 2}, "sunlight_absorbed_by_an_opaque_piece_percent": 49, "daylight_through_a_10_nm_film_percent": 28, "width_of_hyperbolic_range_eV": 0.51, "absorption_of_a_small_sphere_in_water_um2_per_um3": {"400 to 700 nm": 11, "700 to 1350 nm": 7.9}, "mean_interband_ε2_from_800_to_2500_nm": 16}, "ground_state": {"method": "r²SCAN", "program": "dft", "energy_above_hull_meV_per_atom": 0, "magnetic_order": "none"}, "notes_on_the_results": {"notes": ["The free electrons' plasma energy is 4.78 eV (5.7 across c and 1.8 along c). The plasmon is given for light polarised across c, where the crystal conducts best. That polarisation's ε₁ first rises through zero at 1.39 eV, but with an ε₂ of 9.9 that is too damped to count as a plasmon. The lowest zero that is sharp, or has little loss, is the plasmon at 15.39 eV.", "Up to 8 eV, the mean ε₂ of the transitions between bands has local peaks of 25 at 0.9 eV and 18 at 3.0 eV. For light polarised across c, the ε₂ of the transitions between bands first reaches 1 at 0.33 eV. A clear window, in which it stays under 1 just above the plasmon, is looked for only where the plasmon lies under 5 eV.", "Between 0.5 and 5 eV, a small sphere of it in water absorbs with its most prominent peak at 1.32 eV, where its cross-section for each volume is 12 μm² per μm³ and ε is −2.7 + 9.4i for the polarisation that absorbs most. By 5 eV that cross-section has risen further, to 40. The sphere's plasmon needs ε₁ near −3.5 and a small ε₂.", "From 0.33 eV to 0.84 eV the crystal is hyperbolic: ε₁ is negative for one polarisation and positive for another, and in both larger in size than ε₂. The loss matters least at 0.40 eV, where ε is −162 + 51i across c and 23 + 7.1i along c. Its lower end is set by the positive ε₁, where ε is 9.1 + 9.6i along c. Its upper end is set by the positive ε₁, where ε is 37 + 38i along c."]}, "run_times": {"this_property": ["r²SCAN single point with independent-particle optics (5 atoms, 700 k-points, 36 empty bands): 8.2 min on 4 vCPUs (Intel Xeon)."]}}